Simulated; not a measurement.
{"formula": "AlGeP", "space_group": "P3m1", "property": "point defect", "of": {"defect": "Se on P's site", "site": ["P", "1b", "1/3", "2/3", 0.0816]}, "method": {"name": "DD-RSH-CAM supercell at one k-point, with the atoms held where r²SCAN left them after a search in PBEsol, and corrected for its size", "program": "VASP 6.6.1, with our DFT code for the band gap and the permittivities, and pydefect 0.10.1 for the correction", "known_error": "Seventeen donors' levels were 0.19 eV from measured ones on average, but the six deeper than 0.1 eV were 0.4 off and the worst 1.7."}, "notes": ["Charges from +1 to −1 were calculated, in a supercell of 54 atoms whose images lie 11.8 Å apart. There, at one mean-value k-point, away from Γ, VASP relaxed eleven defect structures with PBEsol, and then, with r²SCAN, the best at each charge that the defect held. A relaxation stops, often at its first step in the second functional, once it is predicted to gain under 4 meV more in the first or 8 meV in the second, and that gain is counted. One that runs out of steps may have up to 50 meV left. The size correction (after Kumagai and Oba) uses a static permittivity of 11.3 to 11.4 by axis. Of two sites it is on the one that is lowest at a charge of +1, by 0.22 eV in PBEsol. Its other charges were started only there, and on another site its levels may differ.", "Only the nearest neighbours are listed, so longer bonds may be left out.", "A shallow level's depth isn't the hybrid's own, since the model takes its mass and permittivity from the study in r²SCAN."], "caution": "Some of these results are doubtful; see the notes after them.", "values": {"host_band_gap_eV": 1.32, "stable_charges": [1, 0], "further_charges_may_be_stable": true, "transition_levels": [{"charges": "+1/0", "above_valence_band_eV": 1.28, "below_conduction_band_eV": 0.04, "kind": "shallow donor"}]}, "structure": {"cell": {"a": 3.92, "c": 9.641}, "sites": [["Al", "1a", 0, 0, 0], ["Al", "1b", "1/3", "2/3", 0.3268], ["Ge", "1a", 0, 0, 0.7411], ["Ge", "1c", "2/3", "1/3", 0.6521], ["P", "1b", "1/3", "2/3", 0.0816], ["P", "1c", "2/3", "1/3", 0.4067]], "relaxed_in": "r²SCAN", "starting_structure": "a calculated one from the Alexandria database"}, "ground_state": {"method": "r²SCAN", "program": "our DFT code", "energy_above_hull_meV_per_atom": 63, "magnetic_order": "none"}, "notes_on_the_results": {"notes": ["VASP then ran DD-RSH-CAM on two of the defect's structures and on the perfect cell, with the atoms held. Those are the states that were stable in r²SCAN or might become so, and the hybrid hasn't tested any other charge. The valence-band top is the perfect cell's highest level, moved by r²SCAN's step from its k-point to the true top, and the gap of 1.3 eV is DD-RSH-CAM's by our DFT code. DD-RSH-CAM's share of exact exchange falls from 100% at short range to 10% at long range, which is the inverse of the crystal's electronic permittivity, and is half way between at 0.4 Å.", "As the Fermi level rises through the gap, the defect's charge goes from +1 to 0. (+1/0) is shallow: no deeper state of its electron was found, and a hydrogen-like model with a calculated band mass of 0.37 free-electron masses binds it by roughly 0.039 eV. No negative state was found to be stable in the gap.", "Counting from the valence-band top, the study from r²SCAN's energies, in HSE06's gap of 1.3 eV, has (+1/0) shallow, about 0.039 eV from the conduction-band bottom by a hydrogen-like model.", "At a charge of +1, it has 4 Al at 2.50 to 2.55 Å, where P had 4 Al at 2.36 to 2.40 Å.", "In DD-RSH-CAM some of the charge is in a band at a charge of 0, so that state is left out.", "At a charge of −1 the extra electrons spread widely from each of the search's usual starting structures that settled in PBEsol, whose conduction band lies too low. So four distorted starting structures were relaxed again at a k-point where that band lies 0.27 eV higher. The lowest structure that kept those electrons localised gave no such state back at the usual k-point, with its atoms held. A DX centre isn't ruled out.", "These further numbers aren't settled. A state at a charge of 0 isn't counted, since some of the charge is in a band. If it is counted, then by DD-RSH-CAM's own states, at +1 and 0, (+1/0) lies 0.05 eV below the conduction-band bottom. The energy of so spread an electron depends on the cell. At its one k-point, the perfect crystal's lowest empty level lies 0.35 eV above the conduction-band bottom, and the electron gains up to 0.18 eV by exchange with itself.", "The remaining notes are on the crystal's structure and ground state.", "At its size, the gap in r²SCAN is typically 20 to 40% too narrow, by our tests, and can be under half the real one."]}, "run_times": {"this_property": ["Our DFT code, r²SCAN DFPT permittivity and Born charges with their ground state (6 atoms, 243 k-points, 1,125-point k-mesh for the density and further k-points of its own for the field's response): 33 s on 16 vCPUs (AMD EPYC).", "Our DFT code, RPA@r²SCAN dielectric matrix at one q-point with its ground state (6 atoms, 4 k-points, 1,152 empty bands, 150 eV screening cutoff): 7 s on 16 vCPUs (AMD EPYC).", "Our DFT code, DD-RSH-CAM single point (6 atoms, 144 k-points): 29 s on 16 vCPUs (AMD EPYC).", "Our DFT code, r²SCAN single point (6 atoms, 72 k-points): 6 s on 4 vCPUs (AMD EPYC).", "Our DFT code, HSE06 single point (6 atoms, 144 k-points): 27 s on 16 vCPUs (AMD EPYC).", "Our DFT code, r²SCAN single point with band energies (6 atoms, 144 k-points, bands at 4 k-points): 5 s on 4 vCPUs (AMD EPYC).", "Our DFT code, r²SCAN DFPT Γ-point phonons, permittivity and Born charges with their ground state (6 atoms, 243 k-points, 1,125-point k-mesh for the density and further k-points of its own for the field's response): 39 s on 16 vCPUs (AMD EPYC).", "pydefect, finite-size charge corrections, 12 runs: 2 to 3 s each on 4 vCPUs, summing to 25 s.", "Its runs, timed or not, include those on the perfect crystal, and the semilocal search for the defect's structures."]}}